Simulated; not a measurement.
{"formula": "CaAlSi", "space_group": "P-6m2", "property": "vacancy", "of": {"defect": "Al vacancy", "charge": 0}, "method": {"name": "r²SCAN supercell, relaxed in a fixed cell", "program": "dft", "known_error": "In 25 pure metals the vacancy's energy was 0.3 eV from the measured one on average and up to 1.1 eV off; no alloy or metallic compound was checked, and of magnetic compounds only two oxides, whose O vacancies were 0.3 and 0.9 eV too high."}, "notes": ["It is in a supercell of 48 atoms that repeats every 11.1 Å.", "Its cell was run without spin, so no moment was looked for.", "In the compound the chemical potential of Al is at most its element's, and wherever it is lower, the vacancy costs less by as much."], "caution": "Some of these results are doubtful; see the notes after them.", "structure": {"cell": {"a": 4.193, "c": 4.396}, "sites": [["Ca", "1a", 0, 0, 0], ["Al", "1d", "1/3", "2/3", 0.5], ["Si", "1f", "2/3", "1/3", 0.5]], "relaxed_in": "r²SCAN", "starting_structure": "a calculated one from the Materials Project"}, "values": {"formation_energy_with_its_atom_put_in_its_element_eV": 0.78, "the_same_with_no_atom_moved_eV": 1.12, "element_as": "fcc Al (space group Fm-3m)", "change_of_net_moment_muB": null}, "ground_state": {"method": "r²SCAN", "program": "dft", "energy_above_hull_meV_per_atom": 0, "magnetic_order": "none"}, "notes_on_the_results": {"notes": ["Relaxing moves the nearest atoms: 3 Si by 0.07 Å inwards.", "A learned potential (PET-OMat) gave DFT its first guess. It finds the crystal itself ready to distort, which may be its own error, so it didn't look for other minima, and one may be lower."]}, "run_times": {"this_property": ["The learned potential PET-OMat, relaxations of a supercell with a vacancy (47 atoms, 1 defect position): 25 s on 16 vCPUs (AMD EPYC).", "r²SCAN relaxation in a fixed cell, 2 runs (16 k-points, 5 steps): 20 s (48 atoms) and 24 s (47 atoms) on 16 vCPUs (AMD EPYC).", "r²SCAN single point, 2 runs (3 atoms): 6 s (256 k-points) and 15 s (2,048 k-points) on 4 vCPUs (AMD EPYC).", "r²SCAN single point, 2 runs (47 atoms): 15 s (16 k-points) and 66 s (128 k-points) on 16 vCPUs (AMD EPYC).", "Together these used 41 vCPU-minutes.", "Its runs, timed or not, include those on the perfect crystal, but not any shared ones behind its element's energy."]}}